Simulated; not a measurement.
{"property": "XPS core-level shifts at a defect", "host": "α-quartz SiO₂", "formula": "SiO2", "space_group": "P3_221", "defect": "As on a site of O", "symbol": "As_O(-1)", "charge": -1, "series": ["Core-level shifts of As in α-quartz SiO₂", "Core-level shifts of the host's atoms around a guest on a site of O in α-quartz SiO₂"], "method": "Every value is calculated by DFT, and not measured, in the plane-wave PAW program VASP 6.6.1. The cell has 144 sites, on a lattice from r²SCAN in our DFT code, with one mean-value k-point, a cutoff of 410 eV and the PAW files As_GW, O and Si_GW. The start is the lowest state of this charge in an earlier search of many sites, shapes and spins, in r²SCAN and HSE06. Its relaxation is in the meta-GGA r²SCAN, as a closed shell. That state's bonds, charges and core levels are used to choose at most three atoms, within 5.5 Å of the defect. On that structure, r²SCAN, the screened hybrid HSE06 and the GGA PBEsol give each one's binding energy as the difference of two total energies (ΔSCF), without and with a whole core hole. Its electron leaves the cell, the valence electrons relax, and the atoms and the other core electrons are held. The hole has no spin, and there is no spin–orbit coupling. Such an energy holds a constant of the PAW file, so only its shift is given, from a reference in the same supercell. Our own code aligns each cell with the perfect one by its far atoms' core levels, and takes out the potential of a charged defect's images, as Kumagai and Oba's point charges (Phys. Rev. B 89, 195205) in the crystal's calculated static permittivity. Bader charges are from critic2, with the smooth valence density summed in the whole density's basins, so they can differ from all-electron ones. The warm-ups start from neutral atoms' density, which in a charged cell draws a harmless warning from VASP's mixer (BRMIX).", "definitions": "A positive shift is to a higher binding energy. It's that between two peaks of one sample, with one Fermi level, in the limit of few defects. A defect that moves the Fermi level also moves all the peaks together, which isn't counted. A charged defect's own potential is counted, with no screening by free carriers or by a nearby defect of the other sign. The initial-state part is from the Kohn–Sham core level in the ground state, and the screening part is the rest, which is negative where the electrons screen the hole better than at the reference. The final state is the one that an SCF with a closed shell reached, and there are no satellites, widths or intensities. Few atoms lie beside a dilute defect, so a shift doesn't show that its peak could be seen. A small v is a vacancy.", "lab_check": "This method missed its lab check, whose mark was a mean miss of 25%. On 36 shifts of a host's atom with one or two known bonds changed, r²SCAN's mean miss was 0.63 eV, or 56% of the measured shifts' mean size (59% in HSE06 and 52% in PBEsol). Of the 34 that were measured at 0.3 eV or more, it gave 33 the right sign and 1 almost no shift, but it gave the smaller shift of Si–H in silicon the wrong sign. All are lines of O, C, Si, Ge or As, so no metal's line was checked, and none was measured at a lone defect in a bulk crystal. They are of the same bond at a surface, at an interface or in a film, where its strain, screening and charge differ. Our shift was too large in 13 of the 14 where our defect was charged (mostly O–H), and too small in 15 of the 22 where it was neutral. On 6 shifts between two forms of a guest, mostly in heavily doped or implanted samples, r²SCAN's mean miss was 2.55 eV (89%), with every sign right. Most of that miss is from two shifts in SiO₂ between forms of opposite charge, which it made about 2.5 times too large.", "known_error": "In our tests in r²SCAN, a cell about twice as large moved 35 shifts at 16 charged defects by a mean 0.02 eV (1.5% of their mean size) and at most 0.08, and 12 shifts at 6 neutral ones by a mean 0.04 eV (6%) and at most 0.15, at a deep defect in silicon. A cutoff of 600 eV with harder PAW files for the light elements moved 20 shifts by a mean 0.01 eV (0.7%). Like atoms' core levels in the perfect cells differ by up to 0.04 eV, and mostly by under 0.01, so a shift of under 0.1 eV means little. Searching 47 defects again, with three times the random moves, found a state that was over 0.1 eV lower at 5 of their 154 stable charges (3%), all in oxides.", "notes": ["This PAW file for As freezes the shallow 3d shell that holds the hole, which can put its shifts off, above all beside O or F. ", "In our tests on a few gas molecules, the frozen core of this PAW file for Si made Si 2p shifts about 10% larger than all-electron ΔSCF's in PySCF with bonds to F or Cl, and about 20% with bonds to O."], "lines": [{"line": "As 3d", "atom": "As1", "which": "the defect's own As", "neighbours_in_r²SCAN": "2 Si at 2.18 to 2.19 Å", "Bader_charge_in_r²SCAN_e": -1.45, "against": "the line of As_Si(+1) in the same crystal", "shift_eV": {"r²SCAN": -9.1, "HSE06": -9.16, "PBEsol": -8.45}, "agreement_between_methods": "The three methods agree on the sign. They span 0.71 eV, or 8% of their mean size.", "parts_in_r²SCAN_eV": {"initial_state": -8.94, "screening": -0.16}, "alignment_and_images_included_in_r²SCAN_eV": -1.39, "reference_sites_in_r²SCAN": [{"neighbours": "4 O at 1.68 Å", "Bader_charge_e": 2.83}]}, {"line": "Si 2p", "atom": "Si3", "which": "the Si whose bonds the defect changes most, or one of several such, which is on or near a site of its own, 2.2 Å from the nearest part of the defect", "neighbours_in_r²SCAN": "3 O at 1.64 to 1.66 Å and 1 As at 2.19 Å", "Bader_charge_in_r²SCAN_e": 2.81, "against": "the line of Si in the perfect crystal", "shift_eV": {"r²SCAN": -2.33, "HSE06": -2.32, "PBEsol": -2.22}, "agreement_between_methods": "The three methods agree on the sign. They span 0.11 eV, or 5% of their mean size.", "parts_in_r²SCAN_eV": {"initial_state": -1.59, "screening": -0.74}, "alignment_and_images_included_in_r²SCAN_eV": -0.63, "reference_sites_in_r²SCAN": [{"neighbours": "4 O at 1.61 to 1.62 Å", "Bader_charge_e": 3.23}]}, {"line": "O 1s", "atom": "O4", "which": "of the O at and around the defect, the one with the largest initial-state shift, which is on or near a site of its own, 3.0 Å from the nearest part of the defect", "neighbours_in_r²SCAN": "2 Si at 1.59 to 1.64 Å", "Bader_charge_in_r²SCAN_e": -1.63, "against": "the line of O in the perfect crystal", "shift_eV": {"r²SCAN": -1.47, "HSE06": -1.48, "PBEsol": -1.43}, "agreement_between_methods": "The three methods agree on the sign. They span 0.05 eV, or 3% of their mean size.", "parts_in_r²SCAN_eV": {"initial_state": -1.25, "screening": -0.22}, "alignment_and_images_included_in_r²SCAN_eV": -0.61, "reference_sites_in_r²SCAN": [{"neighbours": "2 Si at 1.61 to 1.62 Å", "Bader_charge_e": -1.62}]}], "structure_in_r²SCAN": {"shape": "One As lies 0.81 Å from a 2-fold site of O, with 2 Si at 2.18 to 2.19 Å.", "largest_force_eV_per_Å": 0.02, "triplet_above_the_closed_shell_at_this_structure_and_k_point_eV": 3.63, "nearest_and_most_shifted_atoms": {"columns": "atom, x, y and z (Å from the defect's middle), Bader charge (e), and initial-state shift (eV; As 3d, O 1s and Si 2p) from its own site in the perfect crystal, or for one of the defect's own atoms from its reference", "rows": ["As1 0.000 0.000 0.000 -1.45 -8.94", "Si2 -1.858 1.035 0.471 +2.85 -1.71", "Si3 0.984 1.289 -1.475 +2.81 -1.59", "O4 -2.818 -0.146 1.080 -1.63 -1.25", "O5 1.032 -2.320 1.661 -1.63 -0.82", "Si6 1.871 -1.023 2.175 +3.22 -0.69", "O7 -0.220 -2.973 -0.671 -1.63 -0.81", "O8 2.859 -0.392 1.045 -1.63 -0.88", "O9 2.526 1.542 -0.925 -1.63 -1.11", "O10 1.159 0.437 -2.886 -1.63 -1.21", "O11 0.958 0.013 3.008 -1.63 -0.99", "O12 -1.814 2.202 1.627 -1.63 -1.20", "O13 -2.721 1.697 -0.755 -1.62 -1.19", "O14 0.371 2.726 -1.975 -1.62 -0.97", "O15 -2.198 -1.658 -1.976 -1.62 -0.77", "Si16 3.331 1.004 0.374 +3.22 -0.80", "O17 2.887 -1.606 3.319 -1.61 -1.01"]}, "references": {"As_Si(+1)": "One As lies on a 4-fold site of Si, with 4 O at 1.68 Å."}, "primitive_cell_Å": ["4.9192 0.0000 0.0000", "-2.4596 4.2602 0.0000", "0.0000 0.0000 5.4160"], "supercell_matrix": [[-2, 1, 0], [-2, -3, 0], [2, 1, 2]], "nearest_image_Å": 13}, "run_times": ["r²SCAN relaxation in VASP, with core levels, a triplet's single point and Bader charges, 2 runs (144 atoms): 982 to 1,133 s each on 16 vCPUs (AMD EPYC).", "r²SCAN relaxation of the perfect cell in VASP, with core levels and Bader charges (144 atoms): 271 s on 16 vCPUs (Intel Xeon).", "r²SCAN single point in VASP, and its Bader charges in critic2, 3 runs (144 atoms): 181 to 231 s each on 16 vCPUs (AMD EPYC, Intel Xeon).", "r²SCAN single points without a core hole and with each, in VASP, from a semilocal warm-up, 4 runs (144 atoms): 248 to 524 s each on 16 vCPUs (AMD EPYC, Intel Xeon).", "HSE06 single point without a core hole, in VASP, from a semilocal warm-up, 3 runs (144 atoms): 596 to 973 s each on 16 vCPUs (AMD EPYC).", "HSE06 single point with a core hole, in VASP, from a semilocal warm-up, 6 runs (144 atoms): 500 to 1,044 s each on 16 vCPUs (AMD EPYC, Intel Xeon).", "PBEsol single points without a core hole and with each, in VASP, from a semilocal warm-up, 4 runs (144 atoms): 152 to 281 s each on 16 vCPUs (AMD EPYC).", "PBEsol single point without a core hole, in VASP, from a semilocal warm-up (144 atoms): 74 s on 16 vCPUs (Intel Xeon)."]}